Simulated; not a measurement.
{"formula": "CuMg2(PO4)2", "space_group": "P-1", "property": "surface energy and band edges", "of": {"face": "(0 0 1)", "termination": "O, with O at 0.19 Å and Mg at 0.37 Å beneath it as cut"}, "method": {"name": "r²SCAN on a slab, with HSE06 for the band edges that are marked so", "program": "dft", "known_error": "Magnets with a gap are untested, and on ten faces of other crystals ionisation energies were on average 0.8 eV too low in r²SCAN and 0.4 eV off in HSE06, and up to 1.7 and 1.1 too low."}, "notes": ["The slab was started in the crystal's magnetic order, and no other was tried at the face.", "The moments are sizes, for each element's outermost atoms, however deep those lie. Each is within a sphere whose radius is about 0.4 of its atom's shortest bond, so a change in that bond at the face changes the value by that alone.", "The cut breaks 8.5 Mg–O (2.04 Å) bonds per nm², for the two new faces together.", "The slab's atoms weren't shaken in DFT, so any distortion that orders the orbitals at the face may have been missed. In our tests with a U on six faces whose ions have a choice of orbitals, shaking lowered two surface energies, by 12 and 23%.", "The slab is bare and stoichiometric. A learned potential (PET-OMat) chose its cut and starting positions, from which r²SCAN relaxed it, with its middle held. A reconstruction may have been missed.", "The remaining notes are on the crystal's structure and ground state.", "r²SCAN can choose the wrong magnetic order, or give one to a crystal that really has none."], "caution": "The crystal's structure or ground state is in some doubt; see the notes after the results.", "values": {"surface_energy_J_per_m2": 0.54, "ionisation_energy_eV": 7.31, "electron_affinity_eV": 5.43, "ionisation_energy_hse06_eV": 8.49, "electron_affinity_hse06_eV": 4.3, "gap_at_face_eV": 1.88, "tensile_surface_stress_averaged_over_directions_N_per_m": 0.5, "outer_atoms_move_out_from_slab_middle_A": {"O": -0.01}, "moment_within_spheres_of_topmost_atoms_μB": {"Cu": 0.69}, "their_moment_within_spheres_in_the_crystal_μB": {"Cu": 0.7}}, "structure": {"cell": {"a": 4.836, "b": 5.248, "c": 6.42, "alpha": 71.35, "beta": 86.95, "gamma": 68.59}, "sites": [["Cu", "1a", 0, 0, 0], ["Mg", "2i", 0.2849, 0.2459, 0.3082], ["P", "2i", 0.3604, 0.3538, 0.7745], ["O", "2i", 0.1491, 0.6606, 0.6621], ["O", "2i", 0.2377, 0.2232, -0.0041], ["O", "2i", 0.3312, 0.6402, 0.1724], ["O", "2i", 0.399, 0.1586, 0.6316]], "relaxed_in": "r²SCAN", "starting_structure": "a calculated one from the Open Quantum Materials Database", "slab": {"atoms": 39, "thickness_A": 18.2, "surface_cell": {"a": 4.84, "b": 5.25, "gamma": 68.6}}}, "ground_state": {"method": "r²SCAN", "program": "dft", "energy_above_hull_meV_per_atom": 0, "magnetic_order": "ferromagnetic", "kind_of_order_is_decided_in_this_method": false}, "notes_on_the_results": {"notes": ["The remaining notes are on the crystal's structure and ground state.", "The magnetic order is undecided, since the lowest states are too close to rank with confidence.", "The gap depends on the order: in r²SCAN and on the same k-points, another state, with opposed spins and no net moment, has a gap that is 0.07 eV wider.", "Without a U, the gap in r²SCAN of a compound with moments on an open d shell can be several times too narrow."]}, "run_times": {"this_property": ["The learned potential PET-OMat, first guess at the structure, which DFT may not use (13 atoms): 12 s on 4 vCPUs (AMD EPYC).", "The learned potential PET-OMat, screening and relaxations of candidate slabs, 4 runs: from 1.9 min (at most 96 atoms, 1 face) to 7.0 min (at most 96 atoms, 15 faces) on 16 vCPUs, summing to 16 min.", "r²SCAN relaxation in a fixed cell, 6 runs (spin-polarised, cell with vacuum): from 25 s (26 atoms, 16 k-points, 5 steps) to 1.9 min (130 atoms, 6 k-points, 7 steps) on 16 vCPUs (AMD EPYC), summing to 5.5 min.", "r²SCAN single point, 11 runs (spin-polarised): from 7 s (13 atoms, 90 k-points) to 2.2 min (130 atoms, 12 k-points, cell with vacuum) on 16 vCPUs (AMD EPYC), summing to 6.4 min.", "r²SCAN single point (13 atoms, 80 k-points, spin-polarised): 16 s on 4 vCPUs (AMD EPYC).", "r²SCAN single point with band energies, 3 runs (spin-polarised, cell with vacuum): from 51 s (39 atoms, 20 k-points, bands at 38 k-points) to 3.9 min (130 atoms, 12 k-points, bands at 17 k-points) on 16 vCPUs (AMD EPYC), summing to 6.4 min.", "r²SCAN single point with band energies (13 atoms, 60 k-points, bands at 1 k-point, spin-polarised): 14 s on 4 vCPUs (AMD EPYC).", "HSE06 single point with band energies (13 atoms, 60 k-points, bands at 3 k-points, spin-polarised): 26 s on 16 vCPUs (AMD EPYC).", "HSE06 single point, 3 runs (spin-polarised, cell with vacuum): from 43 s (26 atoms, 9 k-points) to 3.0 min (78 atoms, 4 k-points) on 16 vCPUs (AMD EPYC), summing to 5.1 min.", "Together these used 11 vCPU-hours.", "These runs were for 3 cuts of its faces together."]}}